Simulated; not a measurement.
{"title": "The resistivity that dilute Cu adds to Mo3Si", "method": "Plane-wave PAW DFT in our DFT code, at 570 eV with a Fermi–Dirac smearing of 0.1 eV. In a small cell of 64 sites, r²SCAN relaxed each defect from one or more shaken starts with no symmetry, and the lowest end was searched for lower electronic and magnetic states in each functional but LAK, which is run without spin, and only where r²SCAN finds no moment. A moment that gains under 0.01 eV is dropped. That form, and up to two within 0.2 eV of it, were then relaxed with their symmetry held in a large cell of 216 sites at the crystal's own lattice, which chose between them. The resistivity is that of a lone defect in the infinite metal, to all orders in the large cell's self-consistent potential (on 3×3×3 k-points), and is averaged over its equivalent sites and orientations. One at.% is one defect for each 100 of the crystal's atoms. PBEsol, RPBE and LAK take the same structure, scaled to their own volume of the crystal. It's the cold, dilute limit, with no phonons, clusters or Kondo effect, and with no spin–orbit coupling unless that is named.", "our tests": "In our r²SCAN tests on about ten symmetric defects in six good metals, a denser mesh or a smearing of 0.04 eV changed the resistivity by at most 2%, and a cell of half the size by at most 4% (or 5% for one very weak scatterer). On 28 impurities' places, about twice as many fresh starts of the same kinds found nothing lower by more than about 0.01 eV, but other kinds of start often did. The functionals' spread is no bound on the error. Where H, B, C, N, O, F, P, S, Cl or Ar stands for a host atom, it was also searched from farther off that site. That found a lower form or pair at about one site in five, as their records say. Other guests had that search only in a few roomy hosts. About 600 of the searched sites also had a wider search in VASP, which led to a still lower form or pair at about 4% of them, so some of the rest probably have one too.", "lab check": "This method passed its lab check on elemental metals. The main method differed from the measured residual resistivities of 67 solutes and vacancies, in 12 elemental metals, by 30% on average, where our limit for passing is 35%. The 6 vacancies were off by a factor of 1.6 on average (5 too high), and the 12 solutes in cobalt by a factor of 1.6 on average (11 too low). The worst was a magnetic solute, too low by a factor of 4.9 in r²SCAN, but within a quarter in three other functionals. The main method differed from 6 less certain values, among them Ru's only two, by a factor of 2.3 on average. We found no measurement for Rh, Ir or a compound.", "host": {"formula": "Mo3Si", "structure": "A15", "space group": "Pm-3n (223)", "a, b and c in r²SCAN, Å": [4.884, 4.884, 4.884]}, "defects": [{"defect": "Cu on the Si site", "the added resistivity in the dilute limit, in µΩ·cm per at.%, as a mean over directions": {"r²SCAN": 5.31, "PBEsol": 5.49, "RPBE": 5.42, "LAK": 5.31}, "the methods' range, as % of their mean": 3, "that resistivity from the small cell, in r²SCAN": {"relaxed": 5.47, "with the host's atoms left on their sites": 5.42}, "the relaxed defect, in r²SCAN": {"nearest atoms' distances from it, Å (and those of their sites in the perfect crystal)": ["12 Mo at 2.73 (2.73)"], "largest move of a host atom, Å": 0.02, "swelling of the crystal at a fixed number of sites, Å³, from the stress": -0.2, "Bader charge, e": -0.48, "host atoms' median Bader charges, e": {"Si": -0.62, "Mo": 0.2}}, "search": {"starts": 1}}, {"defect": "Cu on the Mo site", "the added resistivity in the dilute limit, in µΩ·cm per at.%, as a mean over directions": {"r²SCAN": 24.9, "PBEsol": 25.5, "RPBE": 25.4, "LAK": 24.1}, "the methods' range, as % of their mean": 6, "that resistivity from the small cell, in r²SCAN": {"relaxed": 24.9, "with the host's atoms left on their sites": 25.2}, "the relaxed defect, in r²SCAN": {"nearest atoms' distances from it, Å (and those of their sites in the perfect crystal)": ["2 Mo at 2.46 (2.44)", "4 Si at 2.68 (2.73)", "8 Mo at 2.99 (2.99)"], "largest move of a host atom, Å": 0.05, "swelling of the crystal at a fixed number of sites, Å³, from the stress": -1.8, "Bader charge, e": -0.06, "host atoms' median Bader charges, e": {"Si": -0.61, "Mo": 0.21}}, "search": {"starts": 1}}], "where it sits": {"about": "Each place's energy over the lowest one's, in eV, with any host atom that it replaces returned to the crystal. Vibrations are left out, and this doesn't say how much dissolves. The energies depend on the host's chemical potentials, and are given at the two outer bounds, where one of its own point defects costs nothing. A compound that forms a second phase first can stop an eV or more short of either. A functional is left out if those defects lack it, or if in it they would form by themselves. A place that is lowest at both bounds is lowest at any composition, and otherwise these don't settle it.", "at the bound that is rich in Mo": {"on the Si site": {"r²SCAN": 0.0, "PBEsol": 0.0, "RPBE": 0.0}, "on the Mo site": {"r²SCAN": 2.94, "PBEsol": 2.9, "RPBE": 2.63}}, "at the bound that is rich in Si": {"on the Si site": {"r²SCAN": 0.95, "PBEsol": 0.82, "RPBE": 0.84}, "on the Mo site": {"r²SCAN": 0.0, "PBEsol": 0.0, "RPBE": 0.0}}, "halfway between those": {"on the Si site": {"r²SCAN": 0.0, "PBEsol": 0.0, "RPBE": 0.0}, "on the Mo site": {"r²SCAN": 1.0, "PBEsol": 1.04, "RPBE": 0.89}}}, "series": ["The resistivity of Cu in place of an atom in conductors for wiring", "The resistivity of foreign atoms on the Si site of Mo3Si", "The resistivity of foreign atoms on the Mo site of Mo3Si"], "structures, in r²SCAN": {"crystal": {"primitive vectors, Å": [[4.8844, 0.0, 0.0], [0.0, 4.8844, 0.0], [0.0, 0.0, 4.8844]], "atoms, Å": ["Si 0 0 0", "Si 2.4422 2.4422 2.4422", "Mo 2.4422 0 3.6633", "Mo 2.4422 0 1.2211", "Mo 0 1.2211 2.4422", "Mo 0 3.6633 2.4422", "Mo 1.2211 2.4422 0", "Mo 3.6633 2.4422 0"], "supercell, in primitive vectors": [[3, 0, 0], [0, 3, 0], [0, 0, 3]]}, "Cu on the Si site": {"place in the crystal, Å": [0.0, 0.0, 0.0], "nearest atoms, from there": ["Cu 0 0 0", "Mo 2.443 0 1.225", "Mo 0 1.225 2.443", "Mo 1.225 2.443 0", "Mo 2.443 0 -1.225", "Mo 0 1.225 -2.443", "Mo 0 -1.225 2.443", "Mo 1.225 -2.443 0", "Mo 0 -1.225 -2.443", "Mo -2.443 0 1.225", "Mo -1.225 2.443 0", "Mo -2.443 0 -1.225", "Mo -1.225 -2.443 0", "Si 2.441 2.441 2.441", "Si 2.441 2.441 -2.441", "Si 2.441 -2.441 2.441", "Si 2.441 -2.441 -2.441", "Si -2.441 2.441 2.441", "Si -2.441 2.441 -2.441", "Si -2.441 -2.441 2.441", "Si -2.441 -2.441 -2.441"]}, "Cu on the Mo site": {"place in the crystal, Å": [2.442, 0.0, 3.663], "nearest atoms, from there": ["Cu 0 0 0", "Mo 0 0 -2.46", "Mo 0 0 2.46", "Si 0 2.397 -1.205", "Si -2.397 0 1.205", "Si 0 -2.397 -1.205", "Si 2.397 0 1.205", "Mo -2.433 1.221 -1.231", "Mo -1.221 2.433 1.231", "Mo 1.221 2.433 1.231", "Mo -2.433 -1.221 -1.231", "Mo -1.221 -2.433 1.231", "Mo 1.221 -2.433 1.231", "Mo 2.433 1.221 -1.231", "Mo 2.433 -1.221 -1.231", "Si -2.439 0 -3.666", "Si 0 2.439 3.666", "Si 0 -2.439 3.666", "Si 2.439 0 -3.666"]}}, "run_times": ["r²SCAN relaxation of the perfect crystal in our DFT code (8 atoms): 7 s on 8 vCPUs (AMD EPYC).", "r²SCAN relaxations from several starts, without symmetry, in our DFT code, 2 runs (64 atoms): 633 to 1,060 s each on 16 vCPUs (Intel Xeon, Intel Xeon 6975P-C).", "r²SCAN search for lower electronic states in our DFT code, 2 runs (64 atoms): 437 to 515 s each on 16 vCPUs (AMD EPYC, Intel Xeon 6975P-C).", "PBEsol stresses of the perfect crystal, for its volume, in our DFT code (8 atoms): 12 s on 8 vCPUs (AMD EPYC).", "PBEsol search for lower electronic states in our DFT code, 2 runs (64 atoms): 198 to 328 s each on 16 vCPUs (AMD EPYC 9755, Intel Xeon).", "RPBE stresses of the perfect crystal, for its volume, in our DFT code (8 atoms): 12 s on 8 vCPUs (AMD EPYC).", "RPBE search for lower electronic states in our DFT code, 2 runs (64 atoms): 221 to 399 s each on 16 vCPUs (AMD EPYC 9755, Intel Xeon Platinum 8488C).", "r²SCAN relaxation in our DFT code, 2 runs (216 atoms): 190 to 481 s each on 16 vCPUs (Intel Xeon, Intel Xeon 6975P-C).", "r²SCAN residual resistivity in our DFT code, 6 runs (64 to 216 atoms): 83 to 870 s each on 16 vCPUs (AMD EPYC, AMD EPYC 9755, Intel Xeon, Intel Xeon 6975P-C, Intel Xeon Platinum 8488C).", "PBEsol residual resistivity in our DFT code, 2 runs (216 atoms): 238 to 878 s each on 16 vCPUs (AMD EPYC, AMD EPYC 9755).", "RPBE residual resistivity in our DFT code, 2 runs (216 atoms): 498 to 626 s each on 16 vCPUs (Intel Xeon 6975P-C, Intel Xeon Platinum 8488C).", "LAK stresses of the perfect crystal, for its volume, in our DFT code (8 atoms): 23 s on 8 vCPUs (AMD EPYC).", "LAK residual resistivity in our DFT code, 2 runs (216 atoms): 397 to 1,005 s each on 16 vCPUs (AMD EPYC 9755, Intel Xeon 6975P-C).", "r²SCAN single point on the perfect supercell in our DFT code, 2 runs (64 to 216 atoms): 10 to 45 s each on 16 vCPUs (AMD EPYC).", "PBEsol single point on the perfect supercell in our DFT code (216 atoms): 26 s on 16 vCPUs (AMD EPYC).", "RPBE single point on the perfect supercell in our DFT code (216 atoms): 36 s on 16 vCPUs (AMD EPYC).", "r²SCAN stresses of the perfect crystal, for its volume, in our DFT code (8 atoms): 22 s on 8 vCPUs (AMD EPYC)."]}